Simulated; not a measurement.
{"formula": "CaC2O4", "space_group": "Pmna", "property": "Seebeck coefficient against doping and temperature", "of": {"carriers": "electrons"}, "method": {"name": "Boltzmann equation at a constant relaxation time, on HSE06's bands with spin–orbit coupling, as our own script fitted them to its levels and r²SCAN's", "program": "The DFT code and BoltzTraP2 26.3.1", "known_error": "In our only tests with gaps over 1 eV in r²SCAN, on three oxides and TiCoSb, whose gaps reach 2.2 eV, it fell short of all 14 measured coefficients, typically by a third. Our checks add no k-points between the lines that a note describes, so a value can occasionally be off by several times what they show, above all where many bands cross near an edge, as in a supercell."}, "notes": ["Each mass is that of one parabolic band with as many electrons and the same conductivity or Seebeck coefficient.", "The values without an axis are for grains of all orientations side by side.", "While one sign of carrier conducts, the coefficient depends on how the relaxation time changes with energy, and not on its length. The second set of values has scattering in proportion to the density of states, which in doped crystals missed measurements by more, nearly always falling short, and sometimes had the wrong sign.", "The highest power factor is sought among the dopings of 10¹⁷ to 10²¹ per cm³ that give the coefficient the carriers' own sign, and leave the Fermi level within 0.5 eV of the gap.", "Doping only moves the Fermi level in the static crystal's bands, which is crude at 10²¹ per cm³. Phonon drag and polarons are left out, and whether the crystal can be so doped or so heated isn't calculated.", "The remaining notes are on the crystal's structure and ground state.", "The gap in r²SCAN is typically 20 to 30% too narrow, by our tests."], "caution": "The crystal's structure or ground state is in some doubt; see the notes after the results.", "structure": {"cell": {"a": 7.375, "b": 6.198, "c": 9.56}, "sites": [["Ca", "4h", 0, 0.0911, 0.1797], ["C", "4e", 0.3943, 0, 0], ["C", "4h", 0, 0.4335, 0.9307], ["O", "4h", 0, 0.2311, 0.9459], ["O", "4h", 0, 0.4667, 0.182], ["O", "8i", 0.1815, 0.0502, 0.3872]], "relaxed_in": "r²SCAN", "starting_structure": "a calculated one from the Materials Project"}, "values": {"net_doping_per_cm3": [1e+18, 1e+19, 1e+20, 1e+21], "seebeck_coefficient_microvolt_per_K": {"300 K": [-723, -525, -328, -141], "600 K": [-776, -578, -379, -178], "900 K": [-790, -592, -393, -190]}, "seebeck_coefficient_with_scattering_by_density_of_states_microvolt_per_K": {"300 K": [-672, -474, -281, -125], "600 K": [-772, -573, -376, -188], "900 K": [-802, -604, -406, -208]}, "seebeck_coefficient_by_axis_microvolt_per_K": {"a": {"300 K": [-718, -520, -324, -140], "600 K": [-780, -582, -383, -185], "900 K": [-797, -599, -400, -198]}, "b": {"300 K": [-708, -510, -312, -120], "600 K": [-750, -552, -353, -149], "900 K": [-763, -564, -365, -159]}, "c": {"300 K": [-744, -546, -349, -159], "600 K": [-788, -590, -391, -188], "900 K": [-797, -599, -400, -195]}}, "conductivity_over_relaxation_time_1e18_per_ohm_m_s": {"300 K": [0.0066, 0.065, 0.65, 5.8], "600 K": [0.0051, 0.051, 0.51, 4.7], "900 K": [0.0043, 0.042, 0.42, 3.9]}, "conductivity_over_relaxation_time_by_axis_1e18_per_ohm_m_s": {"a": {"300 K": [0.0087, 0.087, 0.85, 7.5], "600 K": [0.0068, 0.068, 0.67, 6.3], "900 K": [0.0058, 0.058, 0.57, 5.4]}, "b": {"300 K": [0.0053, 0.053, 0.52, 4.3], "600 K": [0.0035, 0.035, 0.34, 3.0], "900 K": [0.0025, 0.025, 0.25, 2.2]}, "c": {"300 K": [0.0057, 0.057, 0.57, 5.6], "600 K": [0.0051, 0.051, 0.51, 4.9], "900 K": [0.0044, 0.044, 0.44, 4.2]}}, "fermi_level_above_the_conduction_band_bottom_eV": {"300 K": [-0.16, -0.1, -0.03, 0.04], "600 K": [-0.37, -0.25, -0.13, 0.01], "900 K": [-0.59, -0.41, -0.23, -0.03]}, "conductivity_mass_in_electron_masses": {"300 K": [4.3, 4.3, 4.4, 4.9], "600 K": [5.5, 5.5, 5.5, 5.9], "900 K": [6.6, 6.6, 6.7, 7.1]}, "seebeck_mass_in_electron_masses": {"300 K": [5.9, 5.9, 5.9, 5.6], "600 K": [4.5, 4.5, 4.4, 4.0], "900 K": [3.3, 3.3, 3.3, 2.9]}, "highest_power_factor_over_relaxation_time_1e10_W_per_m_K2_s": {"300 K": 12, "600 K": 15, "900 K": 14}, "doping_at_that_power_factor_per_cm3": {"300 K": 7e+20, "600 K": 9e+20, "900 K": 9e+20}, "seebeck_coefficient_at_that_power_factor_microvolt_per_K": {"300 K": -172, "600 K": -189, "900 K": -197}, "gap_of_these_bands_eV": 4.93}, "ground_state": {"method": "r²SCAN", "program": "dft", "energy_above_hull_meV_per_atom": 70, "magnetic_order": "none"}, "notes_on_the_results": {"notes": ["The bands are r²SCAN's, corrected by a fit to HSE06's own levels at 36 k-points. Near the edges the fit misses a point that is left out of it by about 2 meV, on average.", "The bands have a gap of 4.93 eV, against a gap of 3.60 eV in r²SCAN with spin–orbit coupling.", "Within 0.3 eV of their bottom, the conduction bands have minima at a point near k = (0.38, 0.5, 0) (2 valleys) and at the zone-boundary point k = (0.5, 0.5, 0) (one valley, 0.02 eV higher). Here k is in the reciprocal axes of the conventional cell. Valleys with a barrier of under 15 meV between them count as one. Where two bands cross, the interpolation can make the crossing look like a valley.", "The sums count the calculated bands' states within 1.2 eV of the band edges, with BoltzTraP2's limit on the Fermi function's argument (fd._FD_XMAX) set to 60. For the second set, our script finds the mean squared velocity at each energy in bins of 0.005 meV, on up to eight randomly shifted k-meshes.", "BoltzTraP2 interpolated the bands from 428 k-points that symmetry leaves distinct, and misses further points near the edges by about 1 meV. The crystal's lattice planes lie up to 9.6 Å apart, so each k-point near a band edge was put on a line of 12 across the zone, at right angles to those planes. As a check, the sums were repeated with lines of half as many, and with a Fourier series that is smoother from one line to the next, each time with other random shifts. That changes the given tables of Seebeck coefficients and conductivities by 5% or less, with a coefficient's size taken as at least 86 μV/K and at most 500.", "The remaining notes are on the crystal's structure and ground state.", "The crystal's relaxation began in space group P2/m with 28 atoms in the primitive cell, and ended within 0.03 Å of the higher symmetry of space group Pmna.", "Learned potentials relaxed some other structures of this formula and put them higher, and DFT didn't calculate them, so one may still be lower."]}, "run_times": {"this_property": ["r²SCAN+SOC single point with band energies, 5 runs (28 atoms, 24 k-points): from 22 s (bands at 6 k-points) to 77 s (bands at 69 k-points) on 16 vCPUs (AMD EPYC), summing to 4.0 min.", "Gaussian-process model of a hybrid's correction to the bands, 3 runs: 1 to 2 s each on 4 vCPUs (AMD EPYC), summing to 5 s.", "HSE06+SOC single point with band energies, 3 runs (28 atoms, 12 k-points, light settings): from 62 s (bands at 9 k-points) to 83 s (bands at 12 k-points) on 32 vCPUs (AMD EPYC), summing to 3.8 min.", "r²SCAN+SOC single point with band energies, 4 runs (28 atoms, 24 k-points): from 58 s to 1.7 min (both of those: bands at 72 k-points) on 16 vCPUs (Intel Xeon), summing to 5.3 min.", "BoltzTraP2, band interpolation and Boltzmann transport, 3 runs (28 atoms, 14 bands): from 16 s (218 irreducible k-points) to 20 s (428 irreducible k-points) on 4 vCPUs (AMD EPYC), summing to 53 s.", "BoltzTraP2, band interpolation and search for valleys (28 atoms, 14 bands, 147 irreducible k-points): 2 s on 4 vCPUs (AMD EPYC).", "Together these used 4.6 vCPU-hours."]}}